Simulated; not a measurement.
{"material": "amorphous Si₅₈Mg₄₂ oxynitride with 41% N", "family": "silicate glasses and oxynitrides", "design": {"base": "Si", "second": "Mg", "second_percent": 42, "third": null, "third_percent": 0, "fourth": null, "fourth_percent": 0, "nitrogen": 41}, "nominal_atomic_percent": {"Mg": 18.17, "N": 23.26, "O": 33.47, "Si": 25.1}, "method": "One cell of this glass, which learned potentials quenched from the melt and DFT then relaxed. One cell's values scatter about the glass's. Springs kept the hot anions from pairing. So fast a quench leaves more disorder than a real glass has, and the composition may really crystallise or unmix. VASP then calculated the cells in r²SCAN+rVV10 at one k-point, without spin. A cell counts as relaxed if no force is over 0.15 eV/Å. A learned potential proposes how the ions follow a strain or a field, and directions in which it slides are pinned. That can leave one cell's modulus a fifth too high. The moduli are Voigt's averages, an upper bound. Neighbours are counted within 1.32 times the cation's usual distance to its three nearest anions, and their means are over the cations. The mean bond length averages each kind of bond's median. The formation energy is from the elements' crystals and molecules, whose runs had their own cutoff and k-meshes, with no correction. The electrons' responses are plain r²SCAN's. The spectrum is of independent electrons on a finer mesh, with the empty bands raised by HSE06's shift. Tauc's line is fitted where α is 30,000 to 200,000 per cm, and no gap is given where it ends well below the cells' lowest transitions. The index is at 633 nm, from ε∞ in a finite field, with that spectrum's dispersion.", "check_against_measurements": {"summary": "Against measurements on dense films and bulk glasses of oxides and oxynitrides, this method's mean error, and its root-mean-square error in a change, were: density 1% low and 5% (45 cases); Young's modulus 18% low and 21% (29 cases); index 1% high and 3% (34 cases); dielectric constant κ 3% low and 37% (76 cases); Tauc gap 13% low and 23% (31 cases, and 1 with no value). Over amorphous materials of all sorts, they were 1% high and 2% for 50 bond lengths, and 1% high and 13% for 53 coordination numbers. No formation energy or thermal conductivity was compared.", "properties": {"density": {"bar": "met", "least_change_taken_as_resolved": "12%"}, "Young's modulus": {"bar": "missed, with an error in a change of 21% (23% among films), against a bar of 11% and 64% for predicting no change", "least_change_taken_as_resolved": "26%"}, "refractive index": {"bar": "missed, with an error in a change of 4.1% among films, against a bar of 3.5% and 19% for predicting no change", "least_change_taken_as_resolved": "7%"}, "dielectric constant κ": {"bar": "missed, with an error in a change of 37% (45% among films), against a bar of 15% and 90% for predicting no change", "least_change_taken_as_resolved": "45%"}, "Tauc gap": {"bar": "missed, with an error in a change of 23%, against a bar of 9% and 39% for predicting no change", "least_change_taken_as_resolved": "26%"}, "mean bond length": {"bar": "missed, with an error in a change of 2.7% among films, against a bar of 2% and 22% for predicting no change", "least_change_taken_as_resolved": "4%"}, "mean coordination number": {"bar": "missed, with an error in a change of 13% (15% among films), against a bar of 10% and 69% for predicting no change", "least_change_taken_as_resolved": "17%"}}}, "atoms_in_the_cell": {"Mg": 19, "N": 24, "O": 35, "Si": 26}, "density_g_per_cm3": 2.904, "youngs_modulus_gpa": 135.524, "mean_coordination": 4.244, "mean_bond_length_angstrom": 1.868, "formation_energy_ev_per_atom": -2.151, "static_dielectric_constant": 9.071, "refractive_index": 1.786, "tauc_gap_ev": 5.165, "bulk_modulus_gpa": 104.317, "shear_modulus_gpa": 52.796, "electronic_dielectric_constant": 3.119, "hse06_gap_between_levels_at_gamma_ev": 4.346, "failures": [], "structure_from_the_learned_potential": {"cubic_cell_side_angstrom": 10.622, "positions_angstrom": {"Mg": [[9.508, 4.428, 10.575], [0.12, 10.19, 4.858], [2.677, 7.882, 9.322], [8.68, 6.478, 2.876], [4.179, 2.893, 5.158], [9.557, 7.948, 9.533], [3.867, 9.513, 6.736], [1.954, 1.927, 2.188], [3.786, 5.248, 0.013], [3.8, 8.049, 1.388], [0.985, 6.684, 1.416], [5.449, 6.644, 5.023], [5.668, 1.28, 7.468], [2.372, 7.256, 4.503], [6.792, 0.919, 1.382], [1.056, 5.43, 7.99], [10.47, 5.498, 5.306], [8.155, 0.881, 9.446], [9.175, 10.059, 7.211]], "N": [[1.35, 1.338, 4.18], [9.492, 9.997, 9.208], [3.159, 1.069, 6.394], [5.389, 2.336, 0.99], [7.722, 3.311, 5.281], [5.802, 2.679, 3.588], [9.49, 1.166, 5.306], [7.031, 5.19, 3.229], [3.03, 4.783, 8.579], [5.48, 7.583, 2.536], [9.88, 5.405, 1.744], [5.188, 4.011, 6.577], [7.854, 8.582, 6.88], [6.351, 10.361, 2.999], [0.181, 2.76, 1.857], [3.836, 0.607, 10.055], [1.602, 5.231, 2.938], [2.981, 3.225, 0.277], [4.553, 4.968, 1.985], [8.436, 5.988, 9.322], [2.469, 10.464, 1.77], [7.409, 5.938, 6.418], [5.416, 9.967, 8.022], [2.344, 9.503, 4.571]], "O": [[2.202, 2.342, 8.571], [8.18, 2.523, 2.604], [2.152, 7.884, 2.603], [6.641, 6.15, 0.653], [1.673, 9.499, 9.771], [0.746, 0.48, 7.737], [10.219, 8.311, 0.8], [8.207, 8.517, 2.367], [1.004, 0.987, 10.416], [1.292, 6.641, 6.024], [8.725, 2.377, 0.065], [10.61, 8.971, 6.349], [7.648, 3.933, 7.823], [5.522, 5.204, 9.224], [6.524, 0.024, 10.312], [2.489, 8.462, 7.423], [4.927, 2.699, 8.853], [6.975, 7.918, 4.495], [4.141, 0.896, 4.118], [0.087, 9.472, 3.035], [7.815, 1.274, 7.467], [0.538, 7.301, 8.464], [4.348, 8.744, 10.29], [0.921, 2.756, 6.367], [9.295, 6.95, 4.743], [6.365, 7.631, 8.939], [0.616, 4.308, 9.602], [6.478, 0.959, 5.464], [3.372, 3.245, 3.232], [5.135, 7.938, 6.458], [3.757, 5.803, 4.422], [2.652, 6.761, 0.286], [9.956, 5.137, 7.123], [9.115, 0.308, 1.57], [10.419, 3.785, 4.264]], "Si": [[8.509, 5.347, 7.754], [3.202, 4.954, 3.145], [5.76, 0.934, 3.968], [0.198, 4.297, 2.588], [1.017, 7.943, 7.021], [8.035, 7.412, 5.68], [2.693, 0.531, 4.825], [1.811, 9.442, 2.913], [4.604, 4.239, 8.185], [5.101, 10.064, 9.713], [6.264, 8.52, 7.534], [0.163, 2.288, 4.956], [9.37, 2.007, 1.52], [5.965, 5.986, 2.144], [6.652, 8.713, 3.064], [6.767, 6.243, 9.66], [7.313, 3.541, 3.605], [2.072, 3.625, 9.527], [4.837, 3.228, 2.249], [1.781, 1.642, 7.234], [0.414, 10.55, 9.275], [6.865, 4.286, 6.405], [2.373, 0.048, 0.116], [4.269, 2.222, 10.358], [8.001, 1.699, 5.885], [9.56, 9.345, 1.832]]}}, "structure_relaxed_by_dft": {"cubic_cell_side_angstrom": 10.608, "positions_angstrom": {"Mg": [[9.484, 4.418, 10.55], [0.123, 10.168, 4.854], [2.677, 7.862, 9.31], [8.665, 6.474, 2.869], [4.172, 2.879, 5.157], [9.554, 7.924, 9.525], [3.872, 9.503, 6.718], [1.961, 1.929, 2.182], [3.772, 5.231, 0.018], [3.783, 8.028, 1.376], [0.976, 6.672, 1.41], [5.455, 6.611, 5.036], [5.662, 1.289, 7.46], [2.397, 7.278, 4.514], [6.799, 0.93, 1.38], [1.059, 5.419, 7.975], [10.475, 5.499, 5.283], [8.138, 0.881, 9.43], [9.167, 10.057, 7.201]], "N": [[1.343, 1.34, 4.177], [9.472, 9.978, 9.205], [3.159, 1.065, 6.386], [5.392, 2.336, 0.989], [7.716, 3.303, 5.274], [5.793, 2.674, 3.588], [9.47, 1.151, 5.302], [7.013, 5.188, 3.232], [3.025, 4.783, 8.577], [5.461, 7.582, 2.523], [9.858, 5.388, 1.736], [5.184, 4.003, 6.567], [7.846, 8.581, 6.861], [6.351, 10.355, 2.996], [0.184, 2.743, 1.862], [3.835, 0.606, 10.034], [1.583, 5.217, 2.949], [2.975, 3.214, 0.281], [4.542, 4.961, 1.988], [8.432, 5.988, 9.306], [2.465, 10.456, 1.768], [7.402, 5.934, 6.406], [5.421, 9.961, 8.009], [2.329, 9.492, 4.563]], "O": [[2.206, 2.341, 8.557], [8.161, 2.515, 2.596], [2.151, 7.87, 2.595], [6.641, 6.146, 0.656], [1.67, 9.478, 9.766], [0.75, 0.472, 7.733], [10.209, 8.281, 0.801], [8.194, 8.504, 2.358], [0.998, 0.987, 10.402], [1.309, 6.633, 6.02], [8.701, 2.374, 0.063], [10.594, 8.955, 6.343], [7.644, 3.93, 7.817], [5.515, 5.209, 9.216], [6.521, 0.013, 10.312], [2.495, 8.464, 7.42], [4.929, 2.703, 8.842], [6.961, 7.904, 4.48], [4.13, 0.891, 4.101], [0.085, 9.464, 3.024], [7.793, 1.274, 7.464], [0.545, 7.29, 8.46], [4.335, 8.728, 10.271], [0.913, 2.747, 6.362], [9.289, 6.942, 4.727], [6.361, 7.632, 8.928], [0.605, 4.298, 9.587], [6.454, 0.963, 5.466], [3.366, 3.242, 3.236], [5.129, 7.926, 6.448], [3.755, 5.81, 4.416], [2.644, 6.741, 0.289], [9.95, 5.136, 7.1], [9.092, 0.306, 1.566], [10.39, 3.776, 4.26]], "Si": [[8.506, 5.345, 7.739], [3.186, 4.951, 3.145], [5.749, 0.936, 3.962], [0.186, 4.279, 2.585], [1.025, 7.936, 7.018], [8.03, 7.411, 5.666], [2.685, 0.532, 4.817], [1.808, 9.427, 2.902], [4.599, 4.244, 8.173], [5.098, 10.048, 9.698], [6.262, 8.517, 7.52], [0.151, 2.279, 4.953], [9.359, 2.004, 1.516], [5.949, 5.986, 2.141], [6.637, 8.705, 3.053], [6.763, 6.242, 9.649], [7.305, 3.539, 3.602], [2.064, 3.618, 9.516], [4.833, 3.226, 2.25], [1.781, 1.635, 7.227], [0.408, 10.526, 9.27], [6.861, 4.277, 6.397], [2.374, 0.051, 0.114], [4.271, 2.219, 10.348], [7.987, 1.694, 5.881], [9.544, 9.331, 1.819]]}}, "run_times": ["melt and quench on the learned potential PET-MAD-S 1.6 (with VASP's single points, to correct its pressure), 6 runs (101 to 104 atoms): 4,515 to 10,788 s each on 4 vCPUs (AMD EPYC, Intel Xeon).", "r²SCAN+rVV10 relaxation in VASP, 6 runs (101 to 104 atoms): 200 to 408 s each on 16 vCPUs (AMD EPYC).", "r²SCAN response to a field in VASP, 4 runs (102 to 104 atoms): 570 to 1,303 s each on 16 vCPUs (AMD EPYC).", "r²SCAN+rVV10 force constants in VASP, 4 runs (102 to 104 atoms): 397 to 778 s each on 16 vCPUs (AMD EPYC, Intel Xeon).", "r²SCAN+rVV10 elastic constants in VASP, 6 runs (101 to 104 atoms): 472 to 1,268 s each on 16 vCPUs (AMD EPYC, Intel Xeon).", "HSE06 levels in VASP, 4 runs (102 to 104 atoms): 96 to 156 s each on 16 vCPUs (AMD EPYC).", "r²SCAN optical spectrum in VASP, 4 runs (102 to 104 atoms): 348 to 773 s each on 16 vCPUs (AMD EPYC)."]}